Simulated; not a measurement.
{"formula": "GeNbS3", "space_group": "Pnma", "property": "orbital make-up of the electronic states", "method": {"name": "r²SCAN+rVV10, with Löwdin's projections of the states", "program": "our DFT code", "known_error": "In our tests on 61 crystals, our DFT code and VASP agreed within 0.05 eV on a centre and 1 point on a share nine times in ten, but another choice of orbitals often changes a share by 10 to 60% of itself, and typically moves a centre by 0.1 eV, or by 0.3 for an early metal's d and 0.7 for a metal's p."}, "notes": ["Our DFT code projects the states on free atoms' orbitals, made orthogonal by Löwdin's method, and our own script averages over energy, so counts and shares are approximate.", "A shell's centre is the mean energy of the middle 80% of its filled states, over all its element's atoms, and its marks are the means around their 10% and 90% points. Its count includes its share of the bonds, so a formally empty shell has one too.", "Energies are from the Fermi level, and states are counted down to −17 eV. A shell may have gaps between its marks, so its centre is a mean and needn't be a level. Weight in a distant band can pull a mark far out, and the centre too.", "Densities of states are of both spins, and are converged to about 5%, except beside narrow peaks and in dips. Those at the Fermi level are averaged over about 0.1 eV, so beside a steep edge they take in its tail.", "The rest of the states lies in shells that aren't named, such as most elements' outer s, or in no orbital, as between the atoms. Most metals' empty p shells aren't projected on, so their neighbours' counts and shares take in part of that weight."], "structure": {"cell": {"a": 12.05, "b": 3.415, "c": 10.79}, "sites": [["Ge", "4c", 0.1283, 0.25, 0.1181], ["Nb", "4c", 0.4603, 0.25, 0.8828], ["S", "4c", 0.0053, 0.25, 0.8491], ["S", "4c", 0.1842, 0.25, 0.3335], ["S", "4c", 0.3925, 0.25, 0.0949]], "relaxed_in": "r²SCAN+rVV10", "starting_structure": "a calculated one from the Alexandria database"}, "values": {"filled_shells": {"Ge 4s": {"electrons_per_atom": 1.7, "centre_eV": -7.14, "lower_mark_eV": -13.1, "upper_mark_eV": -1.4}, "Ge 4p": {"electrons_per_atom": 1.9, "centre_eV": null, "lower_mark_eV": null, "upper_mark_eV": -1.3}, "Nb 4d": {"electrons_per_atom": 3.9, "centre_eV": null, "lower_mark_eV": null, "upper_mark_eV": -0.4}, "S 3p": {"electrons_per_atom": 4.4, "centre_eV": -3.66, "lower_mark_eV": -6.0, "upper_mark_eV": -1.6}}, "states_at_the_fermi_level_per_eV_per_atom": 0.4, "mean_states_per_eV_per_atom_in_ranges_from_the_fermi_level": {"−1.5 to 0 eV": 0.33, "−0.3 to 0 eV": 0.38, "0 to 0.3 eV": 0.47, "0 to 1.5 eV": 0.3}, "shares_at_the_fermi_level_percent": {"Nb 4d": 58, "S 3p": 27, "Ge 4p": 10, "Ge 4s": 3, "the rest": 3}, "states_at_the_fermi_level_per_eV_per_atom_of_its_element": {"Ge 4s": 0.054, "Ge 4p": 0.19, "Nb 4d": 1.14, "S 3p": 0.18}}, "ground_state": {"method": "r²SCAN+rVV10", "program": "our DFT code", "energy_above_hull_meV_per_atom": 103, "magnetic_order": "none"}, "notes_on_the_results": {"notes": ["Part of Ge 4p lies far down, among the s bands, which pull its lower mark down to −13.7 eV, and can pull its centre too, which comes out at −4.97 eV, so neither is given as a value.", "Part of Nb 4d lies far down, among the s bands, which pull its lower mark down to −9.7 eV, and can pull its centre too, which comes out at −3.66 eV, so neither is given as a value.", "Within 1.5 eV of the Fermi level the density of states, per eV and atom and averaged over about 0.1 eV, is highest (0.69) at −1.30 eV. It stays above half of that from −1.53 to −1.12 eV, which reaches beyond those 1.5 eV. Within 1.5 eV of the Fermi level it is lowest (0.043) at −0.65 eV."]}, "run_times": {"this_property": ["Our DFT code, r²SCAN+rVV10 single point with density of states (20 atoms, 120 k-points, 684-point k-mesh for the density of states): 61 s on 16 vCPUs (AMD EPYC)."]}}